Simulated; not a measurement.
{"title": "Ga (adatom) + As (top layer) → Ga (top layer) + As (adatom), on Si(001)-2×1, with its top layer of As, with its path", "sort": "an adatom's exchange into the top layer", "process": "epitaxy on Si from the vapour, or its doping, pretreatment or contamination", "equation": "Ga (adatom) + As (top layer) → Ga (top layer) + As (adatom)", "surface": "Si(001)-2×1, with its top layer of As: rows of dimers, eight to a cell. It is clean. Before the step it holds one adatom, in the lowest place that was found outside the top layer. The displaced atom ends wherever the lowest path that was found leaves it, which needn't be its own lowest place.", "series": [{"series": "an adatom's exchange into the top layer, as the dopant changes (crystal: Si; face: (001)-2×1; cover: none; top layers: with its top layer of As)", "what_changes": "the dopant", "here": "Ga"}, {"series": "an adatom's exchange into the top layer, as the top layers change (dopant: Ga; crystal: Si; face: (001)-2×1; cover: none)", "what_changes": "the top layers", "here": "with its top layer of As"}], "method": {"slab": "The slab has 7 atomic layers, and was built at the bulk's r²SCAN+rVV10 lattice constants. Its lowest two layers are held, as is the underside's ending of H. The top's reconstruction and cover were chosen, and weren't tested against others. For this record DFT relaxed all but the 64 held atoms of the slab's 145 (GaSi₉₆As₁₆H₃₂), in a periodic cell of 15.37 by 15.37 Å at 90° (2.36 nm²) that is 25 Å high.", "dft": "Plane-wave PAW DFT in our DFT code, with a cutoff of 510 eV (around which the plane waves fade out), the single k-point (0.25, 0.25), Gaussian smearing of 0.02 eV and a dipole correction. Structures were converged on r²SCAN+rVV10's own forces, to 0.03 eV/Å unless a doubt says otherwise, by our optimiser, in which a learned potential only chooses the next point. Each energy is then a single point with a search for lower electronic states, magnetic ones included. The values in HSE06-D3(BJ), rev-vdW-DF2 and RPBE are such single points on r²SCAN+rVV10's structures, and not those methods' own minima or saddles. RPBE has no dispersion term, so can put a state that dispersion binds, as it does a large adsorbed molecule, far too high.", "search": "Paths were searched with the potential PET-MAD (PET-MAD-S 1.6, learned from r²SCAN without spin), with D3(BJ) added. It relaxed 32 chains of images to 4 given ends, and found 32 paths, repeats included. 4 of the lowest paths were then tried in DFT. The record gives one that runs downhill from the gas if there is one, and otherwise the lowest, preferring those without side reactions. Each saddle has a negative curvature in DFT, and was followed down on both sides. A lower path, or another reaction altogether, may exist.", "zero_point_terms": "They are harmonic, from the vibrations of 5 atoms at and around the reacting bonds, with all the others held. Each is for r²SCAN+rVV10's own states, and needn't suit a method whose value is between others.", "warnings": "The optimiser's points go through the program's interface for dynamics, which can warn of a trajectory's energy whenever the search jumps to an unrelated structure. A real change of electronic state at a given structure shows against its single point, and is then listed as a doubt."}, "known_errors": ["This sort of step hasn't been checked against measurements. Where 17 of our saddles' energies from the gas were set against experiments, mostly for small molecules on silicon and metals, r²SCAN+rVV10 was off by 0.38 eV on average (70% of their mean size), and too low in 16. On the same structures the error was 0.30 eV (55%) in rev-vdW-DF2, 0.28 eV (51%) in RPBE.", "In 94 random steps of this kind, a second search with two to four times the tries found a path more than 0.1 eV lower, or one with no barrier, in 6, where barriers averaged 1.0 eV. Six slower ones hadn't ended, and neither search can find a mechanism that wasn't among its routes.", "On our structures, mostly of non-metals, VASP's single points repeated 133 of r²SCAN+rVV10's barriers to 0.008 eV on average (1% of their mean size), and 159 reaction energies to 0.012 eV (1%). A finer k-mesh moved such values by under 0.01 eV on average (under 1%), and by 0.17 eV at most.", "Energies are electronic ones, extrapolated to no smearing, with no zero-point, thermal or entropy terms and no spin–orbit coupling. They hold for this slab and coverage, and the slab's size wasn't varied for this case."], "reacting_bonds": {"site_and_mechanism": "the Ga adatom takes a top As atom's place, and pushes it out onto the surface"}, "outcome": "4 saddles were found on the path.", "values": [{"quantity": "barrier", "definition": "The energy of saddle 3 less that of the surface before the step. It's the path's largest rise from a minimum to a later saddle.", "eV": {"r²SCAN+rVV10": 1.56, "HSE06-D3(BJ)": 1.64, "rev-vdW-DF2": 1.49, "RPBE": 1.51}, "agreement": "The slab's 3 methods with dispersion span 0.15 eV, or 10% of r²SCAN+rVV10's value.", "zero_point_term_to_add_eV": {"r²SCAN+rVV10": -0.01}}, {"quantity": "reverse barrier", "definition": "The energy of saddle 3 less that of the path's end. It's the largest such rise on the way back from the path's end.", "eV": {"r²SCAN+rVV10": 1.21, "HSE06-D3(BJ)": 1.23, "rev-vdW-DF2": 1.03, "RPBE": 1.17}, "agreement": "The slab's 3 methods with dispersion span 0.20 eV, or 17% of r²SCAN+rVV10's value.", "zero_point_term_to_add_eV": {"r²SCAN+rVV10": -0.01}}, {"quantity": "reaction energy", "definition": "The energy of the path's end less that of the surface before the step. It's negative where the step releases energy. The product is the minimum in which this path ends, and may not be the lowest.", "eV": {"r²SCAN+rVV10": 0.35, "HSE06-D3(BJ)": 0.41, "rev-vdW-DF2": 0.46, "RPBE": 0.34}, "agreement": "The slab's 3 methods with dispersion agree on the sign, and span 0.11 eV, or 31% of r²SCAN+rVV10's value. RPBE, without dispersion, has the same sign as r²SCAN+rVV10.", "zero_point_term_to_add_eV": {"r²SCAN+rVV10": 0.0}}, {"quantity": "reaction energy to the lowest product found", "definition": "The same equation's energy, to the lowest product found, which DFT relaxed from a like state that this or another case had reached on the same face. This case's series take this value. In it As15 is bonded to As12 and As11; Ga145 is bonded to Si31, Si27 and As16.", "eV": {"r²SCAN+rVV10": 0.28, "HSE06-D3(BJ)": 0.31, "rev-vdW-DF2": 0.44, "RPBE": 0.36}, "agreement": "The slab's 3 methods with dispersion agree on the sign, and span 0.16 eV, or 57% of r²SCAN+rVV10's value. RPBE, without dispersion, has the same sign as r²SCAN+rVV10."}], "rate_constants": {"about": "log₁₀ of rates in s⁻¹ over one saddle at one site, by harmonic transition-state theory. Each takes its method's energies, and r²SCAN+rVV10's quantum vibrations of the atoms that the zero-point terms cover, with those under 50 cm⁻¹ raised to that. The spread is that of the methods with dispersion. It isn't the whole error, since tunnelling, other paths, anharmonic motion and the other atoms' entropy are left out. None is given where a barrier is too low for the theory, or from a molecule that the method binds by under 3kT. They haven't been checked against measurements, and aren't rates of growth or etching.", "tables": [{"of": "From the surface before the step over saddle 3.", "rates": [{"celsius": 400, "log10_per_second": {"r²SCAN+rVV10": 1.0, "HSE06-D3(BJ)": 0.4, "rev-vdW-DF2": 1.6, "RPBE": 1.4}, "spread_in_decades": 1.2}, {"celsius": 600, "log10_per_second": {"r²SCAN+rVV10": 3.7, "HSE06-D3(BJ)": 3.2, "rev-vdW-DF2": 4.1, "RPBE": 4.0}, "spread_in_decades": 0.9}, {"celsius": 800, "log10_per_second": {"r²SCAN+rVV10": 5.4, "HSE06-D3(BJ)": 5.0, "rev-vdW-DF2": 5.7, "RPBE": 5.6}, "spread_in_decades": 0.7}, {"celsius": 1000, "log10_per_second": {"r²SCAN+rVV10": 6.5, "HSE06-D3(BJ)": 6.2, "rev-vdW-DF2": 6.8, "RPBE": 6.7}, "spread_in_decades": 0.6}]}, {"of": "Backwards from the path's end over saddle 3.", "rates": [{"celsius": 400, "log10_per_second": {"r²SCAN+rVV10": 3.7, "HSE06-D3(BJ)": 3.6, "rev-vdW-DF2": 5.1, "RPBE": 4.0}, "spread_in_decades": 1.5}, {"celsius": 600, "log10_per_second": {"r²SCAN+rVV10": 5.8, "HSE06-D3(BJ)": 5.7, "rev-vdW-DF2": 6.8, "RPBE": 6.0}, "spread_in_decades": 1.1}, {"celsius": 800, "log10_per_second": {"r²SCAN+rVV10": 7.1, "HSE06-D3(BJ)": 7.0, "rev-vdW-DF2": 7.9, "RPBE": 7.3}, "spread_in_decades": 0.9}, {"celsius": 1000, "log10_per_second": {"r²SCAN+rVV10": 8.0, "HSE06-D3(BJ)": 7.9, "rev-vdW-DF2": 8.7, "RPBE": 8.1}, "spread_in_decades": 0.8}]}]}, "states": {"about": "All of these are r²SCAN+rVV10's, unless a key names another method. An atom's number is its place in the cell, and a bonded neighbour is any atom within about 1.3 times the sum of the covalent radii, which at a saddle can be a mere contact. Energies count from the surface before the step, with any arriving gas far away. An imaginary wavenumber is from DFT's curvature along a direction that the optimiser's model gave, so its size is a lower limit. Bader's charges are left out where their basins were doubtful, and on a slab with covalent bonds between like atoms, where their signs can mislead. Löwdin's are on another scale, and are too positive by the electrons that their orbitals miss, as their mean shows. Atoms' moments are Hirshfeld's. A slab's gap and edges are those of the whole thin slab at its k-points, surface states and underside included, so they aren't the material's own. Those points omit Γ, so they can overstate even the slab's gap, and serve only to compare states. The dipole is the whole cell's, and is positive where its positive end is on top.", "in_order": [{"state": "the surface before the step", "is": "a minimum", "energy_eV": 0.0, "bonded_neighbours_Å": {"As11": "Si23 2.42, Si27 2.44, Ga145 2.45", "Ga145": "As11 2.45, As12 2.45"}, "loewdin_charges_e": {"As11": -0.14, "Ga145": 0.18, "mean of all atoms": 0.04}, "moments_muB": {"cell": 1.0, "Ga145": 0.44, "As11": 0.13, "As12": 0.13}, "gap_eV": {"r²SCAN+rVV10": 0.9, "HSE06-D3(BJ)": 1.16}, "band_edges_from_the_vacuum_eV": {"r²SCAN+rVV10": {"highest_filled": -5.19, "lowest_empty": -4.29}, "HSE06-D3(BJ)": {"highest_filled": -5.29, "lowest_empty": -4.13}}, "dipole_e_Å": -0.53}, {"state": "the path's start", "is": "a minimum", "energy_eV": 0.0}, {"state": "saddle 1", "is": "a saddle", "energy_eV": 0.07, "imaginary_wavenumber_per_cm": 51, "bonded_neighbours_Å": {"As11": "Si23 2.42, Si27 2.42, Ga145 2.49", "Ga145": "As12 2.49, As11 2.49"}, "loewdin_charges_e": {"As11": -0.16, "Ga145": 0.23, "mean of all atoms": 0.04}, "moments_muB": {"cell": 1.0, "Ga145": 0.48, "As11": 0.15, "As12": 0.15}, "gap_eV": {"r²SCAN+rVV10": 0.97, "HSE06-D3(BJ)": 1.26}, "dipole_e_Å": -0.54}, {"state": "intermediate 1", "is": "a minimum", "energy_eV": 0.0}, {"state": "saddle 2", "is": "a saddle", "energy_eV": 0.43, "imaginary_wavenumber_per_cm": 76, "bonded_neighbours_Å": {"As11": "Ga145 2.32, Si27 2.38, Si23 2.94", "Ga145": "As11 2.32, As12 2.39, Si23 2.56"}, "loewdin_charges_e": {"As11": -0.11, "Ga145": 0.18, "mean of all atoms": 0.04}, "moments_muB": {"cell": 1.0, "As11": 0.32, "Ga145": 0.15}, "gap_eV": {"r²SCAN+rVV10": 0.58, "HSE06-D3(BJ)": 0.86}, "dipole_e_Å": -0.55, "other_bonds_since_the_reactants": "Si23–Ga145 formed"}, {"state": "intermediate 2", "is": "a minimum", "energy_eV": 0.24, "other_bonds_since_the_reactants": "Si23–Ga145 formed, and As11–Si23 parted"}, {"state": "saddle 3", "is": "a saddle", "energy_eV": 1.56, "imaginary_wavenumber_per_cm": 92, "bonded_neighbours_Å": {"As11": "Ga145 2.21, Si27 2.49", "Ga145": "As11 2.21, Si23 2.31, Si27 2.88"}, "loewdin_charges_e": {"As11": -0.02, "Ga145": 0.18, "mean of all atoms": 0.04}, "moments_muB": {"cell": 1.0, "As12": 0.43, "As11": 0.17}, "gap_eV": {"r²SCAN+rVV10": 0.65, "HSE06-D3(BJ)": 0.98}, "dipole_e_Å": -0.6, "other_bonds_since_the_reactants": "Si23–Ga145 formed, and As11–Si23 and As12–Ga145 parted"}, {"state": "intermediate 3", "is": "a minimum", "energy_eV": 0.99, "other_bonds_since_the_reactants": "As11–As12 and Si23–Ga145 formed, and As11–Si23 and As12–Ga145 parted"}, {"state": "saddle 4", "is": "a saddle", "energy_eV": 1.06, "imaginary_wavenumber_per_cm": 84, "bonded_neighbours_Å": {"As11": "Ga145 2.34, As12 2.44, Si27 2.79", "Ga145": "As11 2.34, Si23 2.37, Si27 2.59"}, "loewdin_charges_e": {"As11": 0.02, "Ga145": 0.02, "mean of all atoms": 0.04}, "moments_muB": {"cell": 1.0, "Ga145": 0.36, "As11": 0.14, "As12": 0.11}, "gap_eV": {"r²SCAN+rVV10": 0.64, "HSE06-D3(BJ)": 0.92}, "dipole_e_Å": -0.58, "other_bonds_since_the_reactants": "As11–As12, Si23–Ga145 and Si27–Ga145 formed, and As11–Si23 and As12–Ga145 parted"}, {"state": "the path's end", "is": "a minimum", "energy_eV": 0.35, "bonded_neighbours_Å": {"As11": "Ga145 2.38, As12 2.46", "Ga145": "As11 2.38, Si23 2.40, Si27 2.40"}, "loewdin_charges_e": {"As11": 0.02, "Ga145": 0.09, "mean of all atoms": 0.04}, "moments_muB": {"cell": 1.0, "As11": 0.75}, "gap_eV": {"r²SCAN+rVV10": 1.13, "HSE06-D3(BJ)": 1.57}, "dipole_e_Å": -0.58, "other_bonds_since_the_reactants": "As11–As12, Si23–Ga145 and Si27–Ga145 formed, and As11–Si23, As11–Si27 and As12–Ga145 parted"}]}, "structures": {"about": "Positions in Å of the reacting groups and the atoms that hold them, with the vacuum along +z. The slab is periodic in its plane, so two bonded atoms may be printed a cell apart. The minima and saddles are r²SCAN+rVV10's.", "the path's start": "As11 7.39 7.68 15.20; As12 11.83 7.68 15.20; Si23 7.77 5.77 13.77; Si27 7.75 9.61 13.76; Ga145 9.61 8.31 16.02", "saddle 1": "As11 7.38 7.69 15.18; As12 11.84 7.69 15.18; Si23 7.77 5.77 13.76; Si27 7.77 9.60 13.76; Ga145 9.61 7.70 16.28", "saddle 2": "As11 6.94 8.06 15.32; As12 11.51 7.65 15.22; Si23 7.84 5.69 13.82; Si27 7.68 9.73 13.80; Ga145 9.15 7.33 15.30", "saddle 3": "As11 8.69 8.87 16.12; As12 11.48 7.75 15.29; Si23 7.69 5.41 13.59; Si27 7.89 9.80 13.95; Ga145 7.75 7.15 15.10", "saddle 4": "As11 9.34 8.62 16.01; As12 11.49 7.75 15.23; Si23 7.69 5.53 13.70; Si27 7.89 9.74 13.91; Ga145 7.54 7.46 15.07", "the path's end": "As11 9.81 7.73 16.77; As12 11.70 7.69 15.20; Si23 7.78 5.65 13.79; Si27 7.78 9.72 13.80; Ga145 8.27 7.68 14.97"}, "run_times": ["relaxations with the learned potential PET-MAD and D3(BJ), 5 runs (145 atoms): 72 to 162 s each on 8 vCPUs (AMD EPYC, Intel Xeon).", "r²SCAN+rVV10 relaxation in our DFT code, with the learned potential PET-MAD choosing the steps, 11 runs (145 atoms): 370 to 845 s each on 16 vCPUs (AMD EPYC, AMD EPYC 9755, Intel Xeon).", "r²SCAN+rVV10 single point in our DFT code, with a search for lower electronic states, 20 runs (145 atoms): 164 to 678 s each on 16 vCPUs (AMD EPYC, AMD EPYC 9755, Intel Xeon).", "search for the step's paths with the learned potential PET-MAD and D3(BJ) (145 atoms): 2,335 s on 16 vCPUs (Intel Xeon).", "r²SCAN+rVV10 search for saddles and their ends in our DFT code, with the learned potential PET-MAD choosing the steps (145 atoms): 19,215 s on 16 vCPUs (AMD EPYC).", "rev-vdW-DF2 single point in our DFT code, with a search for lower electronic states, 2 runs (145 atoms): 188 to 233 s each on 16 vCPUs (AMD EPYC, Intel Xeon 6975P-C).", "RPBE single point in our DFT code, with a search for lower electronic states, 2 runs (145 atoms): 88 to 216 s each on 16 vCPUs (AMD EPYC, AMD EPYC 9755).", "HSE06-D3(BJ) single point in our DFT code, with a search for lower electronic states, 2 runs (145 atoms): 27 to 31 s each on one H100.", "rev-vdW-DF2 single points on 5 structures in our DFT code, with a search for lower electronic states (145 atoms): 763 s on 16 vCPUs (AMD EPYC).", "RPBE single points on 5 structures in our DFT code, with a search for lower electronic states (145 atoms): 1,951 s on 16 vCPUs (Intel Xeon).", "HSE06-D3(BJ) single points on 5 structures in our DFT code, with a search for lower electronic states (145 atoms): 112 s on one H100.", "r²SCAN+rVV10 force constants by finite differences in our DFT code, 6 runs (145 atoms): 1,048 to 1,633 s each on 16 vCPUs (AMD EPYC, Intel Xeon)."]}